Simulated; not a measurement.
{"material": "Hf0.5Zr0.5O2 with Si on 6.25% of the cation sites, as a (111) film at +3% biaxial strain", "series": ["Hf0.5Zr0.5O2 with 2 Si on cation sites, in a cell of 32 formula units, as a (111) film: the strain changes", "Fluorite oxides with 2 Si on cation sites, in a cell of 32 formula units, as a (111) film at +3% strain: the host changes", "Hf0.5Zr0.5O2 with 2 X on cation sites, in a cell of 32 formula units, as a (111) film at +3% strain: the element X changes"], "method": "Plane-wave PAW DFT in our DFT code, with static nuclei, in a neutral periodic cell of 32 formula units, Hf15Zr15Si2O64. Structures were searched with the learned potential PET-MAD, which also proposed the steps, and relaxed on r²SCAN+rVV10's forces at the k-point (¼, ¼, ¼). Values in r²SCAN, PBEsol and LDA are each relaxed again in that functional, on its own lattice, and HSE06's are single points on the r²SCAN+rVV10 structures. Energies, gaps and charges are taken on four k-points that include Γ, after a search for lower electronic states, which also tries spin in the main method, and in the others if the gap is narrow. A gap is between the last filled and the first empty level there, a defect's included. The smooth cutoff is centred at 570 eV, or 510 eV in HSE06. The film is a bulk cell with no surfaces, whose plane is held at this strain from the same composition's stress-free polar phase (positive is tensile). It can stretch and shear out of that plane. The polar phase's long axis is a, its polar and spacer layers alternate along b, and its polar axis is c. Space groups are those of the pure oxides. Each phase was tested for a plateau by relaxing its atoms further, towards 0.001 eV/Å, and then its cell if they moved, and any fall of over 0.5 meV per formula unit was kept. The cations are in one fixed quasi-random arrangement. Coordinations are Hoppe's effective ones, with their weighted bond lengths. The search for the tetragonal phase leans against forms in which Hf and Zr lose their eighth bond, and of two searches for a sevenfold phase, one that keeps it whole is preferred to one that half collapses. Each rival phase is clamped to the same plane, in the lowest of the orientations that fit it best. The polar phase has the film's named orientation, and is listed again in its own lowest one, which is the fair match for its rivals. Lattices are in the first one's axes. The orientations that are tried follow the pure phase's shape and symmetry, so with dopants or vacancies an untried one can lie lower. The other methods keep the main one's orientations, which needn't be their lowest, as the functionals differ in how far they favour a denser one. A phase that wasn't found may last in an orientation that fits less well. Two cells' levels are lined up by the mean electrostatic potential at their O atoms. There is no vibrational, surface or interface energy.", "known_errors": ["The checks against measurements give mean differences, for r²SCAN+rVV10 unless another method is named. Our marks were set beforehand. A value's is in brackets, and changes between compositions or stresses have to be within 50% of their size, with 80% going the right way.", "The polar phase's lattice constants, against measured ones of HfO2 with Ce, Y or Zr and of ZrO2: 0.6% off on 16 values (mark 1%). This met our marks.", "The HSE06 gap, against a film of Hf0.5Zr0.5O2: 6% too high on 1 value (mark 10%). This met our marks.", "The tetragonal phase's energy over the monoclinic's at 0 K, against the heats of that change in hot HfO2 and ZrO2: 28% too high on 2 values (mark 30%); the change is 98% off. This missed our marks.", "Whether the dopants with which one lab found a high remanent polarisation (Y, La, Sr, Ba, Nd, Sm and Er) favour polar over monoclinic HfO2, at 6.25%, more than those with a low one (Al, Ga, In, Mg, Co and Ni): 42 of 42 pairs go the right way. This met our marks. The order within either group wasn't tested.", "Which way HfO2's phases move with more Y, Sr, Ba, Mg or Ce, against experiment: 5 of 6 go the right way. This met our marks. The wrong one is Mg's.", "Other dopants weren't checked, nor the effects of vacancies or strain.", "VASP's r²SCAN+rVV10 differs by 6% on 23 energies (of 36 meV per formula unit on average).", "In undoped crystals, on 33 energies (of 47 meV per formula unit on average), the differences from the RPA are 6% for r²SCAN+rVV10, 33% for r²SCAN, 13% for PBEsol, 35% for LDA and 50% for HSE06.", "A doped cell's stress-free phases are searched twice, the second time harder. So a lower form may remain.", "Another quasi-random arrangement of the dopants changed 84 energies between phases by 24% on average, and 28 meV per formula unit at most."], "doubts": ["Some of these results are doubtful; see the notes after them."], "energy_over_the_monoclinic_phase_meV_per_formula_unit": {"antipolar orthorhombic (Pbca)": {"r²SCAN+rVV10": 79.7, "r²SCAN": 96.6, "PBEsol": 91.4, "LDA": 79.6, "HSE06": 93.9, "methods_agree_on_the_sign": "yes"}, "tetragonal (P4₂/nmc)": {"r²SCAN+rVV10": -29.3, "r²SCAN": -23.7, "PBEsol": -10.4, "LDA": -17.5, "HSE06": -26.0, "methods_agree_on_the_sign": "yes"}}, "lowest_of_these": {"r²SCAN+rVV10": "tetragonal", "r²SCAN": "tetragonal", "PBEsol": "tetragonal", "LDA": "tetragonal", "HSE06": "tetragonal"}, "phases": {"polar orthorhombic (Pca2₁)": {"search": "PET-MAD relaxed 1 start, of which 0 kept this phase, and r²SCAN+rVV10 refined 1.", "not_found": "In r²SCAN+rVV10 it distorted past our own limits for counting it as that phase, or changed its variant. It ended 0.32 Å rms from the pure polar phase, with 5 atoms over 0.7 Å from its sites, and 33% of the way to the monoclinic phase. That end lies at +9.4 meV per formula unit from the monoclinic phase."}, "monoclinic (P2₁/c)": {"search": "PET-MAD relaxed 26 starts, of which 26 kept this phase, and r²SCAN+rVV10 refined 4.", "r²SCAN+rVV10": {"a_b_c_A": [5.185, 5.276, 4.983], "angles_deg": [91.2, 95.5, 91.9], "volume_per_cation_site_A3": 33.89, "by_element": {"Si": {"coordination": 5.2, "bond_A": 1.792, "bader_charge_e": 3.28}, "Hf": {"coordination": 6.6, "bond_A": 2.124, "bader_charge_e": 2.72}, "Zr": {"coordination": 6.6, "bond_A": 2.135, "bader_charge_e": 2.68}, "O": {"coordination": 3.1, "bond_A": 2.089, "bader_charge_e": -1.37}}, "mean_stress_in_the_plane_GPa": 1.0}, "r²SCAN": {"a_b_c_A": [5.215, 5.281, 5.001], "angles_deg": [91.2, 95.4, 91.9]}, "PBEsol": {"a_b_c_A": [5.178, 5.274, 4.972], "angles_deg": [91.2, 95.5, 91.8]}, "LDA": {"a_b_c_A": [5.118, 5.241, 4.929], "angles_deg": [91.1, 95.6, 91.7]}, "gap_eV": {"r²SCAN+rVV10": 4.29, "r²SCAN": 4.36, "PBEsol": 3.74, "LDA": 3.73, "HSE06": 5.43}}, "antipolar orthorhombic (Pbca)": {"search": "PET-MAD relaxed 20 starts, of which 20 kept this phase, and r²SCAN+rVV10 refined 4.", "r²SCAN+rVV10": {"a_b_c_A": [5.278, 5.087, 5.117], "angles_deg": [91.8, 92.8, 93.0], "volume_per_cation_site_A3": 34.23, "by_element": {"Si": {"coordination": 4.3, "bond_A": 1.724, "bader_charge_e": 3.28}, "Hf": {"coordination": 6.6, "bond_A": 2.147, "bader_charge_e": 2.73}, "Zr": {"coordination": 6.6, "bond_A": 2.165, "bader_charge_e": 2.69}, "O": {"coordination": 3.1, "bond_A": 2.101, "bader_charge_e": -1.37}}, "mean_stress_in_the_plane_GPa": 11.0}, "r²SCAN": {"a_b_c_A": [5.292, 5.102, 5.132], "angles_deg": [91.8, 93.0, 93.1]}, "PBEsol": {"a_b_c_A": [5.27, 5.081, 5.107], "angles_deg": [91.9, 92.8, 92.9]}, "LDA": {"a_b_c_A": [5.226, 5.039, 5.063], "angles_deg": [91.9, 92.7, 92.8]}, "gap_eV": {"r²SCAN+rVV10": 4.01, "r²SCAN": 4.01, "PBEsol": 3.52, "LDA": 3.53, "HSE06": 5.15}}, "tetragonal (P4₂/nmc)": {"search": "PET-MAD relaxed 27 starts, of which 27 kept this phase, and r²SCAN+rVV10 refined 2.", "r²SCAN+rVV10": {"a_b_c_A": [5.236, 5.068, 5.157], "angles_deg": [91.6, 92.9, 93.7], "volume_per_cation_site_A3": 34.09, "by_element": {"Si": {"coordination": 4.0, "bond_A": 1.663, "bader_charge_e": 3.31}, "Hf": {"coordination": 6.1, "bond_A": 2.115, "bader_charge_e": 2.73}, "Zr": {"coordination": 6.6, "bond_A": 2.152, "bader_charge_e": 2.7}, "O": {"coordination": 3.0, "bond_A": 2.073, "bader_charge_e": -1.38}}, "mean_stress_in_the_plane_GPa": 4.5, "rms_shift_from_the_pure_phase_A": 0.33, "share_of_Hf_and_Zr_with_eight_bonds_of_those_that_vacancies_allow": 0.23}, "r²SCAN": {"a_b_c_A": [5.257, 5.082, 5.168], "angles_deg": [91.6, 93.0, 93.7]}, "PBEsol": {"a_b_c_A": [5.22, 5.062, 5.154], "angles_deg": [91.6, 92.9, 93.7]}, "LDA": {"a_b_c_A": [5.164, 5.022, 5.117], "angles_deg": [91.5, 92.8, 93.8]}, "gap_eV": {"r²SCAN+rVV10": 4.58, "r²SCAN": 4.59, "PBEsol": 4.06, "LDA": 4.07, "HSE06": 5.74}}, "best-oriented polar": {"search": "PET-MAD relaxed 2 starts, of which 0 kept this phase, and r²SCAN+rVV10 refined 1.", "not_found": "In r²SCAN+rVV10 it distorted past our own limits for counting it as that phase. It ended 0.32 Å rms from the pure polar phase, with 5 atoms over 0.7 Å from its sites, and 33% of the way to the monoclinic phase. That end lies at +9.4 meV per formula unit from the monoclinic phase."}, "non-polar orthorhombic (Pbcn)": {"not_found": "It wasn't found without stress, so it wasn't tried as a film."}}, "r²SCAN+rVV10_structure_of_the_polar_start's_end": {"cell_A": [[10.594, -0.119, -0.244], [-0.312, 10.228, -0.244], [-0.312, -0.119, 10.143]], "fractional_positions": {"Si": "0.0551 0.9576 0.9754; 0.2262 0.4799 0.2584", "Hf": "0.0150 0.0214 0.5132; 0.9871 0.2557 0.7760; 0.0096 0.5127 0.4887; 0.9872 0.7802 0.2731; 0.2636 0.2450 0.5054; 0.2551 0.7296 0.4805; 0.4831 0.2504 0.2571; 0.4818 0.2660 0.7742; 0.5312 0.5167 0.0038; 0.5075 0.5085 0.4923; 0.4910 0.7706 0.2682; 0.7316 0.9952 0.7627; 0.7590 0.2441 0.9944; 0.7684 0.2400 0.5071; 0.7783 0.7477 0.0031", "Zr": "0.9818 0.2387 0.2471; 0.0252 0.5142 0.0165; 0.9862 0.7395 0.7454; 0.2301 0.0142 0.2482; 0.2444 0.9926 0.7501; 0.2544 0.2456 0.0117; 0.2240 0.5028 0.7426; 0.2836 0.7249 0.0068; 0.5042 0.0148 0.9971; 0.5127 0.0171 0.5078; 0.4822 0.7377 0.7439; 0.7307 0.0192 0.2386; 0.7381 0.4884 0.2663; 0.7318 0.5092 0.7440; 0.7540 0.7480 0.4930", "O": "0.1427 0.1634 0.1495; 0.1086 0.1441 0.3886; 0.1591 0.1311 0.6371; 0.0868 0.0999 0.9031; 0.0766 0.4115 0.1872; 0.1822 0.4103 0.4109; 0.0655 0.3965 0.6489; 0.1547 0.3689 0.8931; 0.2045 0.5846 0.1236; 0.1003 0.6401 0.3644; 0.1333 0.6413 0.6207; 0.1172 0.6302 0.8785; 0.0655 0.9219 0.1345; 0.1491 0.8878 0.3881; 0.0693 0.9012 0.6677; 0.1783 0.8828 0.9181; 0.3820 0.1167 0.1321; 0.3559 0.1046 0.3868; 0.4044 0.1198 0.6373; 0.3476 0.1173 0.8851; 0.3150 0.3641 0.1889; 0.4245 0.3373 0.4296; 0.3186 0.3489 0.6786; 0.4177 0.3526 0.9413; 0.4465 0.6564 0.1060; 0.3401 0.5911 0.3474; 0.3788 0.6077 0.6062; 0.3676 0.5985 0.8674; 0.3160 0.8517 0.1724; 0.4082 0.8447 0.4271; 0.3138 0.8404 0.6567; 0.4190 0.8528 0.9032; 0.6286 0.1545 0.1220; 0.6090 0.1431 0.3741; 0.6612 0.1204 0.6190; 0.5978 0.1333 0.8688; 0.5657 0.4065 0.1764; 0.6705 0.4019 0.4330; 0.5608 0.4075 0.6661; 0.6600 0.3924 0.9025; 0.6939 0.6083 0.1104; 0.6015 0.6349 0.3657; 0.6328 0.6401 0.6191; 0.6161 0.6477 0.8732; 0.5641 0.9136 0.1625; 0.6520 0.8911 0.4025; 0.5659 0.8981 0.6691; 0.6802 0.9085 0.9327; 0.8697 0.1195 0.1237; 0.8604 0.1119 0.3773; 0.9099 0.1325 0.6221; 0.8417 0.1380 0.8557; 0.8285 0.3607 0.1582; 0.9096 0.3590 0.4056; 0.8210 0.3512 0.6771; 0.9183 0.3616 0.9287; 0.9470 0.6618 0.1096; 0.8592 0.6275 0.3637; 0.8848 0.6083 0.6141; 0.8630 0.6215 0.8693; 0.8178 0.8529 0.1821; 0.9108 0.8623 0.4356; 0.8169 0.8434 0.6742; 0.9328 0.8709 0.9117"}}, "notes_on_the_results": {"doubts": ["The cell that is listed as tetragonal is so only on average. It has distorted with the cell's own period, and only 23% of the Hf and Zr that could have eight bonds keep them. An undistorted tetragonal phase would lie higher."]}, "run_times": ["one phase's search with PET-MAD, and its r²SCAN+rVV10 relaxations in our DFT code, 5 runs (96 atoms): 204 to 823 s each on 4 vCPUs (AMD EPYC).", "one phase's search with PET-MAD, and its r²SCAN+rVV10 relaxations in our DFT code, 5 runs (96 atoms): 282 to 672 s each on 8 vCPUs (AMD EPYC).", "tighter r²SCAN+rVV10 relaxations of the phases in our DFT code, 4 runs (96 atoms): 125 to 155 s each on 8 vCPUs (Intel Xeon).", "one phase's r²SCAN+rVV10 relaxations in our DFT code as a clamped film, with starts and steps from PET-MAD, 5 runs (96 atoms): 203 to 608 s each on 8 vCPUs (Intel Xeon).", "r²SCAN+rVV10 single points in our DFT code, with a search for lower electronic states and Bader charges (96 atoms): 735 s on 8 vCPUs (AMD EPYC).", "the phases, bands and saddle relaxed again in r²SCAN, in our DFT code, with steps from PET-MAD (96 atoms): 389 s on 8 vCPUs (Intel Xeon).", "tighter r²SCAN relaxations of the phases in our DFT code (96 atoms): 190 s on 8 vCPUs (AMD EPYC).", "r²SCAN single points in our DFT code, with a search for lower electronic states (96 atoms): 386 s on 8 vCPUs (AMD EPYC 9755).", "the phases, bands and saddle relaxed again in PBEsol, in our DFT code, with steps from PET-MAD (96 atoms): 275 s on 8 vCPUs (Intel Xeon).", "tighter PBEsol relaxations of the phases in our DFT code (96 atoms): 213 s on 8 vCPUs (Intel Xeon).", "PBEsol single points in our DFT code, with a search for lower electronic states (96 atoms): 116 s on 8 vCPUs (Intel Xeon).", "the phases, bands and saddle relaxed again in LDA, in our DFT code, with steps from PET-MAD (96 atoms): 184 s on 8 vCPUs (Intel Xeon).", "tighter LDA relaxations of the phases in our DFT code (96 atoms): 137 s on 8 vCPUs (Intel Xeon).", "LDA single points in our DFT code, with a search for lower electronic states (96 atoms): 96 s on 8 vCPUs (Intel Xeon).", "HSE06 single points in our DFT code, with a search for lower electronic states (96 atoms): 770 s on 16 vCPUs (AMD EPYC)."]}